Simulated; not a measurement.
{"formula": "BaSc2S4", "space_group": "Pnma", "property": "electric field gradients and quadrupole couplings", "method": {"name": "r²SCAN", "program": "dft", "known_error": "In our tests on 74 crystals, 83 quadrupole couplings of various elements lay typically 10% from the measured ones, and within 25% four times in five, though small ones can be far off."}, "notes": ["The gradients are for atoms at rest. Vzz is the tensor's principal value of largest size. A coupling is the size of eQVzz/h, for the isotope's tabulated quadrupole moment Q (Stone, IAEA, INDC(NDS)-0833, 2021). A site's number counts its element's sites in the structure's order.", "The remaining notes are on the crystal's structure and ground state.", "The gap in r²SCAN is typically 20 to 30% too narrow, by our tests."], "caution": "Some of these results are doubtful; see the notes after them.", "values": {"sites": {"Ba": {"Vzz_1e21_V_per_m2": 7.75, "asymmetry": 0.45, "isotope": "137Ba", "quadrupole_coupling_size_MHz": 44.2, "highest_NQR_line_MHz": 22.8}, "Sc1": {"Vzz_1e21_V_per_m2": 0.62, "asymmetry": 0.36, "Vzz_axis": "at 64° to its shortest bond (to S)", "isotope": "45Sc", "quadrupole_coupling_size_MHz": 3.32, "highest_NQR_line_MHz": 0.702}, "Sc2": {"Vzz_1e21_V_per_m2": 0.49, "asymmetry": 0.86, "Vzz_axis": "towards a neighbouring S", "isotope": "45Sc", "quadrupole_coupling_size_MHz": 2.6, "highest_NQR_line_MHz": 0.513}, "S1": {"Vzz_1e21_V_per_m2": 1.07, "asymmetry": 0.89, "isotope": "33S", "quadrupole_coupling_size_MHz": 1.79, "highest_NQR_line_MHz": 1.01}, "S2": {"Vzz_1e21_V_per_m2": -1.22, "asymmetry": 0.47, "isotope": "33S", "quadrupole_coupling_size_MHz": 2.05, "highest_NQR_line_MHz": 1.06}, "S3": {"Vzz_1e21_V_per_m2": -1.38, "asymmetry": 0.07, "isotope": "33S", "quadrupole_coupling_size_MHz": 2.31, "highest_NQR_line_MHz": 1.16}, "S4": {"Vzz_1e21_V_per_m2": 1.66, "asymmetry": 0.02, "isotope": "33S", "quadrupole_coupling_size_MHz": 2.78, "highest_NQR_line_MHz": 1.39}}}, "structure": {"cell": {"a": 11.963, "b": 3.841, "c": 13.92}, "sites": [["Ba", "4c", 0.2404, 0.25, 0.1651], ["Sc", "4c", 0.0626, 0.25, 0.3929], ["Sc", "4c", 0.0776, 0.25, 0.9002], ["S", "4c", 0.0794, 0.25, 0.5746], ["S", "4c", 0.295, 0.25, 0.8503], ["S", "4c", 0.3824, 0.25, 0.5221], ["S", "4c", 0.475, 0.25, 0.2836]], "relaxed_in": "r²SCAN", "starting_structure": "a calculated one from the Alexandria database"}, "ground_state": {"method": "r²SCAN", "program": "dft", "energy_above_hull_meV_per_atom": 0, "magnetic_order": "none"}, "notes_on_the_results": {"notes": ["Where the asymmetry is near 1, Vzz's sign and axis say little."]}, "run_times": {"this_property": ["r²SCAN single point with electric field gradients (28 atoms, 72 k-points): 19 s on 16 vCPUs (AMD EPYC)."]}}